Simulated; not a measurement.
{"series": "on β-Si₃N₄(0001) with 6.0 NH₂ and 6.0 NH per nm²: PL₃ binds at N–H and loses L as HL", "what_changes": "the ligand L", "about": "These values are gathered from the members' own records, and the series may have further members that aren't given here. A pair of members is compared in the methods that have both. The methods disagree on it if two put it in opposite orders, each by more than any stated margin, and it's otherwise too close to tell if one is within that margin. Signs are counted likewise. A percentage is null where the mean size is within the margin. Agreement between methods doesn't show that they're right.", "quantities": [{"quantity": "the barrier from the lowest earlier minimum on the surface to the saddle, in eV", "methods_and_checks": ["Plane-wave PAW DFT on slabs in VASP 6.6.1, with no zero-point terms. A learned potential proposed the structures, r²SCAN+rVV10 converged them, and any other method is a single point on those. This sort of step missed our check against measurements. Against 4 measured apparent activation energies, of silanes with silica's OH and of water with Al–CH₃, with zero-point terms added, r²SCAN+rVV10 was off by 0.27 eV on average (31% of their mean size), and too low in 2. On the same structures the error was 0.26 eV (30%) in HSE06-D3(BJ), 0.28 eV (33%) in rev-vdW-DF2, 0.48 eV (56%) in RPBE. Of 5 differences over 0.3 eV between those cases, r²SCAN+rVV10 had the right sign in 3, and was off by 0.45 eV (55%) on average. One reference was measured in supercritical CO₂, and one is our slope through two measured rates. No barrier of a metal precursor, or on a nitride, was checked. As a rough test of energies, one molecule's ligand exchanges in r²SCAN+rVV10 released this share of a whole cycle's measured heat, which includes the film's condensation: 72% for Al₂O₃. These checks, and any counts of repeated searches, are from calculations in our DFT code, another code. On our DFT code's structures for 81 cases, VASP's barriers and energies differed from that code's by a mean 0.016 eV in r²SCAN+rVV10 (1.4% of their mean size), by 0.009 eV or less in HSE06-D3(BJ) and RPBE (under 1%), and by 0.031 eV in rev-vdW-DF2 (3%). In the 38 quickest of 64 cases that were repeated whole, r²SCAN+rVV10's values differed by a median 0.013 eV (1%). But three of those searches ended with another path or site, and had values up to fourfold, or 1.5 eV, apart. RPBE has no dispersion term, so can put a state that dispersion binds, as it does a large adsorbed molecule, far too high. The methods' agreement is therefore also counted without it. A value “on a cluster” is a hybrid's on the slab, corrected to the named method on a cluster that is cut from it, and so isn't independent of that hybrid's."], "members": [{"member": "Cl", "r²SCAN+rVV10": 0.67, "CCSD(T) on a cluster": 0.65, "HSE06-D3(BJ)": 0.6, "rev-vdW-DF2": 0.7, "RPBE": 0.91, "ωB97M-V on a cluster": 0.68}, {"member": "NMe₂", "r²SCAN+rVV10": 1.91, "HSE06-D3(BJ)": 1.98, "rev-vdW-DF2": 1.76, "RPBE": 2.38, "ωB97M-V on a cluster": 2.02}], "agreement": {"margin": 0.03, "all methods but CCSD(T) on a cluster and RPBE and ωB97M-V on a cluster": {"on_each_member's_sign": {"agree": 2, "disagree": 0}, "on_each_pair's_order": {"agree": 1, "disagree": 0}}, "all methods": {"on_each_member's_sign": {"agree": 2, "disagree": 0}, "on_each_pair's_order": {"agree": 1, "disagree": 0}}, "HSE06-D3(BJ) against r²SCAN+rVV10": {"on_each_member's_sign": {"agree": 2, "disagree": 0}, "on_each_pair's_order": {"agree": 1, "disagree": 0}, "mean_difference": 0.0, "mean_absolute_difference_as_percent_of_the_mean_size": 5.4, "mean_absolute_difference_in_changes_between_members_as_percent_of_their_mean_size": 11.3}, "rev-vdW-DF2 against r²SCAN+rVV10": {"on_each_member's_sign": {"agree": 2, "disagree": 0}, "on_each_pair's_order": {"agree": 1, "disagree": 0}, "mean_difference": -0.06, "mean_absolute_difference_as_percent_of_the_mean_size": 7.0, "mean_absolute_difference_in_changes_between_members_as_percent_of_their_mean_size": 14.5}, "RPBE against r²SCAN+rVV10": {"on_each_member's_sign": {"agree": 2, "disagree": 0}, "on_each_pair's_order": {"agree": 1, "disagree": 0}, "mean_difference": 0.355, "mean_absolute_difference_as_percent_of_the_mean_size": 27.5, "mean_absolute_difference_in_changes_between_members_as_percent_of_their_mean_size": 18.5}, "ωB97M-V on a cluster against r²SCAN+rVV10": {"on_each_member's_sign": {"agree": 2, "disagree": 0}, "on_each_pair's_order": {"agree": 1, "disagree": 0}, "mean_difference": 0.06, "mean_absolute_difference_as_percent_of_the_mean_size": 4.7, "mean_absolute_difference_in_changes_between_members_as_percent_of_their_mean_size": 8.1}}}, {"quantity": "the largest rise on the whole way from the reactants to the products, any desorption included, in eV", "methods_and_checks": ["Plane-wave PAW DFT on slabs in VASP 6.6.1, with no zero-point terms. A learned potential proposed the structures, r²SCAN+rVV10 converged them, and any other method is a single point on those. This sort of step missed our check against measurements. Against 4 measured apparent activation energies, of silanes with silica's OH and of water with Al–CH₃, with zero-point terms added, r²SCAN+rVV10 was off by 0.27 eV on average (31% of their mean size), and too low in 2. On the same structures the error was 0.26 eV (30%) in HSE06-D3(BJ), 0.28 eV (33%) in rev-vdW-DF2, 0.48 eV (56%) in RPBE. Of 5 differences over 0.3 eV between those cases, r²SCAN+rVV10 had the right sign in 3, and was off by 0.45 eV (55%) on average. One reference was measured in supercritical CO₂, and one is our slope through two measured rates. No barrier of a metal precursor, or on a nitride, was checked. As a rough test of energies, one molecule's ligand exchanges in r²SCAN+rVV10 released this share of a whole cycle's measured heat, which includes the film's condensation: 72% for Al₂O₃. These checks, and any counts of repeated searches, are from calculations in our DFT code, another code. On our DFT code's structures for 81 cases, VASP's barriers and energies differed from that code's by a mean 0.016 eV in r²SCAN+rVV10 (1.4% of their mean size), by 0.009 eV or less in HSE06-D3(BJ) and RPBE (under 1%), and by 0.031 eV in rev-vdW-DF2 (3%). In the 38 quickest of 64 cases that were repeated whole, r²SCAN+rVV10's values differed by a median 0.013 eV (1%). But three of those searches ended with another path or site, and had values up to fourfold, or 1.5 eV, apart. RPBE has no dispersion term, so can put a state that dispersion binds, as it does a large adsorbed molecule, far too high. The methods' agreement is therefore also counted without it. A value “on a cluster” is a hybrid's on the slab, corrected to the named method on a cluster that is cut from it, and so isn't independent of that hybrid's."], "members": [{"member": "Cl", "r²SCAN+rVV10": 0.67, "CCSD(T) on a cluster": 0.65, "HSE06-D3(BJ)": 0.6, "rev-vdW-DF2": 0.71, "RPBE": 1.18, "ωB97M-V on a cluster": 0.68}, {"member": "NMe₂", "r²SCAN+rVV10": 1.91, "HSE06-D3(BJ)": 1.98, "rev-vdW-DF2": 1.76, "RPBE": 2.65, "ωB97M-V on a cluster": 2.02}], "agreement": {"margin": 0.03, "all methods but CCSD(T) on a cluster and RPBE and ωB97M-V on a cluster": {"on_each_member's_sign": {"agree": 2, "disagree": 0}, "on_each_pair's_order": {"agree": 1, "disagree": 0}}, "all methods": {"on_each_member's_sign": {"agree": 2, "disagree": 0}, "on_each_pair's_order": {"agree": 1, "disagree": 0}}, "HSE06-D3(BJ) against r²SCAN+rVV10": {"on_each_member's_sign": {"agree": 2, "disagree": 0}, "on_each_pair's_order": {"agree": 1, "disagree": 0}, "mean_difference": 0.0, "mean_absolute_difference_as_percent_of_the_mean_size": 5.4, "mean_absolute_difference_in_changes_between_members_as_percent_of_their_mean_size": 11.3}, "rev-vdW-DF2 against r²SCAN+rVV10": {"on_each_member's_sign": {"agree": 2, "disagree": 0}, "on_each_pair's_order": {"agree": 1, "disagree": 0}, "mean_difference": -0.055, "mean_absolute_difference_as_percent_of_the_mean_size": 7.4, "mean_absolute_difference_in_changes_between_members_as_percent_of_their_mean_size": 15.3}, "RPBE against r²SCAN+rVV10": {"on_each_member's_sign": {"agree": 2, "disagree": 0}, "on_each_pair's_order": {"agree": 1, "disagree": 0}, "mean_difference": 0.625, "mean_absolute_difference_as_percent_of_the_mean_size": 48.4, "mean_absolute_difference_in_changes_between_members_as_percent_of_their_mean_size": 18.5}, "ωB97M-V on a cluster against r²SCAN+rVV10": {"on_each_member's_sign": {"agree": 2, "disagree": 0}, "on_each_pair's_order": {"agree": 1, "disagree": 0}, "mean_difference": 0.06, "mean_absolute_difference_as_percent_of_the_mean_size": 4.7, "mean_absolute_difference_in_changes_between_members_as_percent_of_their_mean_size": 8.1}}}, {"quantity": "the saddle's energy from the gas, in eV", "methods_and_checks": ["Plane-wave PAW DFT on slabs in VASP 6.6.1, with no zero-point terms. A learned potential proposed the structures, r²SCAN+rVV10 converged them, and any other method is a single point on those. This sort of step missed our check against measurements. Against 4 measured apparent activation energies, of silanes with silica's OH and of water with Al–CH₃, with zero-point terms added, r²SCAN+rVV10 was off by 0.27 eV on average (31% of their mean size), and too low in 2. On the same structures the error was 0.26 eV (30%) in HSE06-D3(BJ), 0.28 eV (33%) in rev-vdW-DF2, 0.48 eV (56%) in RPBE. Of 5 differences over 0.3 eV between those cases, r²SCAN+rVV10 had the right sign in 3, and was off by 0.45 eV (55%) on average. One reference was measured in supercritical CO₂, and one is our slope through two measured rates. No barrier of a metal precursor, or on a nitride, was checked. As a rough test of energies, one molecule's ligand exchanges in r²SCAN+rVV10 released this share of a whole cycle's measured heat, which includes the film's condensation: 72% for Al₂O₃. These checks, and any counts of repeated searches, are from calculations in our DFT code, another code. On our DFT code's structures for 81 cases, VASP's barriers and energies differed from that code's by a mean 0.016 eV in r²SCAN+rVV10 (1.4% of their mean size), by 0.009 eV or less in HSE06-D3(BJ) and RPBE (under 1%), and by 0.031 eV in rev-vdW-DF2 (3%). In the 38 quickest of 64 cases that were repeated whole, r²SCAN+rVV10's values differed by a median 0.013 eV (1%). But three of those searches ended with another path or site, and had values up to fourfold, or 1.5 eV, apart. RPBE has no dispersion term, so can put a state that dispersion binds, as it does a large adsorbed molecule, far too high. The methods' agreement is therefore also counted without it. A value “on a cluster” is a hybrid's on the slab, corrected to the named method on a cluster that is cut from it, and so isn't independent of that hybrid's."], "members": [{"member": "Cl", "r²SCAN+rVV10": -0.15, "CCSD(T) on a cluster": -0.18, "HSE06-D3(BJ)": -0.26, "rev-vdW-DF2": -0.06, "RPBE": 1.18, "ωB97M-V on a cluster": -0.15}, {"member": "NMe₂", "r²SCAN+rVV10": 1.24, "HSE06-D3(BJ)": 1.29, "rev-vdW-DF2": 1.18, "RPBE": 2.65, "ωB97M-V on a cluster": 1.35}], "agreement": {"margin": 0.03, "all methods but CCSD(T) on a cluster and RPBE and ωB97M-V on a cluster": {"on_each_member's_sign": {"agree": 2, "disagree": 0}, "on_each_pair's_order": {"agree": 1, "disagree": 0}}, "all methods": {"on_each_member's_sign": {"agree": 1, "disagree": 1}, "on_each_pair's_order": {"agree": 1, "disagree": 0}}, "HSE06-D3(BJ) against r²SCAN+rVV10": {"on_each_member's_sign": {"agree": 2, "disagree": 0}, "on_each_pair's_order": {"agree": 1, "disagree": 0}, "mean_difference": -0.03, "mean_absolute_difference_as_percent_of_the_mean_size": 11.5, "mean_absolute_difference_in_changes_between_members_as_percent_of_their_mean_size": 11.5}, "rev-vdW-DF2 against r²SCAN+rVV10": {"on_each_member's_sign": {"agree": 2, "disagree": 0}, "on_each_pair's_order": {"agree": 1, "disagree": 0}, "mean_difference": 0.015, "mean_absolute_difference_as_percent_of_the_mean_size": 10.8, "mean_absolute_difference_in_changes_between_members_as_percent_of_their_mean_size": 10.8}, "RPBE against r²SCAN+rVV10": {"on_each_member's_sign": {"agree": 1, "disagree": 1}, "on_each_pair's_order": {"agree": 1, "disagree": 0}, "mean_difference": 1.37, "mean_absolute_difference_as_percent_of_the_mean_size": 197.1, "mean_absolute_difference_in_changes_between_members_as_percent_of_their_mean_size": 5.8}, "ωB97M-V on a cluster against r²SCAN+rVV10": {"on_each_member's_sign": {"agree": 2, "disagree": 0}, "on_each_pair's_order": {"agree": 1, "disagree": 0}, "mean_difference": 0.055, "mean_absolute_difference_as_percent_of_the_mean_size": 7.9, "mean_absolute_difference_in_changes_between_members_as_percent_of_their_mean_size": 7.9}}}, {"quantity": "the adsorption energy, in eV", "methods_and_checks": ["Plane-wave PAW DFT on slabs in VASP 6.6.1, with no zero-point terms. A learned potential proposed the structures, r²SCAN+rVV10 converged them, and any other method is a single point on those. This sort of step missed our check against measurements. Against 4 measured apparent activation energies, of silanes with silica's OH and of water with Al–CH₃, with zero-point terms added, r²SCAN+rVV10 was off by 0.27 eV on average (31% of their mean size), and too low in 2. On the same structures the error was 0.26 eV (30%) in HSE06-D3(BJ), 0.28 eV (33%) in rev-vdW-DF2, 0.48 eV (56%) in RPBE. Of 5 differences over 0.3 eV between those cases, r²SCAN+rVV10 had the right sign in 3, and was off by 0.45 eV (55%) on average. One reference was measured in supercritical CO₂, and one is our slope through two measured rates. No barrier of a metal precursor, or on a nitride, was checked. As a rough test of energies, one molecule's ligand exchanges in r²SCAN+rVV10 released this share of a whole cycle's measured heat, which includes the film's condensation: 72% for Al₂O₃. These checks, and any counts of repeated searches, are from calculations in our DFT code, another code. On our DFT code's structures for 81 cases, VASP's barriers and energies differed from that code's by a mean 0.016 eV in r²SCAN+rVV10 (1.4% of their mean size), by 0.009 eV or less in HSE06-D3(BJ) and RPBE (under 1%), and by 0.031 eV in rev-vdW-DF2 (3%). In the 38 quickest of 64 cases that were repeated whole, r²SCAN+rVV10's values differed by a median 0.013 eV (1%). But three of those searches ended with another path or site, and had values up to fourfold, or 1.5 eV, apart. RPBE has no dispersion term, so can put a state that dispersion binds, as it does a large adsorbed molecule, far too high. The methods' agreement is therefore also counted without it. A value “on a cluster” is a hybrid's on the slab, corrected to the named method on a cluster that is cut from it, and so isn't independent of that hybrid's."], "members": [{"member": "Cl", "r²SCAN+rVV10": -0.82, "CCSD(T) on a cluster": -0.83, "HSE06-D3(BJ)": -0.85, "rev-vdW-DF2": -0.76, "RPBE": 0.26, "ωB97M-V on a cluster": -0.82}, {"member": "NMe₂", "r²SCAN+rVV10": -0.67, "HSE06-D3(BJ)": -0.7, "rev-vdW-DF2": -0.58, "RPBE": 0.28, "ωB97M-V on a cluster": -0.67}], "agreement": {"margin": 0.03, "all methods but CCSD(T) on a cluster and RPBE and ωB97M-V on a cluster": {"on_each_member's_sign": {"agree": 2, "disagree": 0}, "on_each_pair's_order": {"agree": 1, "disagree": 0}}, "all methods": {"on_each_member's_sign": {"agree": 0, "disagree": 2}, "on_each_pair's_order": {"agree": 0, "disagree": 0, "too_close_to_tell": 1}}, "HSE06-D3(BJ) against r²SCAN+rVV10": {"on_each_member's_sign": {"agree": 2, "disagree": 0}, "on_each_pair's_order": {"agree": 1, "disagree": 0}, "mean_difference": -0.03, "mean_absolute_difference_as_percent_of_the_mean_size": 4.0, "mean_absolute_difference_in_changes_between_members_as_percent_of_their_mean_size": 0.0}, "rev-vdW-DF2 against r²SCAN+rVV10": {"on_each_member's_sign": {"agree": 2, "disagree": 0}, "on_each_pair's_order": {"agree": 1, "disagree": 0}, "mean_difference": 0.075, "mean_absolute_difference_as_percent_of_the_mean_size": 10.1, "mean_absolute_difference_in_changes_between_members_as_percent_of_their_mean_size": 20.0}, "RPBE against r²SCAN+rVV10": {"on_each_member's_sign": {"agree": 0, "disagree": 2}, "on_each_pair's_order": {"agree": 0, "disagree": 0, "too_close_to_tell": 1}, "mean_difference": 1.02, "mean_absolute_difference_as_percent_of_the_mean_size": 136.2, "mean_absolute_difference_in_changes_between_members_as_percent_of_their_mean_size": 86.7}, "ωB97M-V on a cluster against r²SCAN+rVV10": {"on_each_member's_sign": {"agree": 2, "disagree": 0}, "on_each_pair's_order": {"agree": 1, "disagree": 0}, "mean_difference": 0.0, "mean_absolute_difference_as_percent_of_the_mean_size": 0.0, "mean_absolute_difference_in_changes_between_members_as_percent_of_their_mean_size": 0.0}}}, {"quantity": "the reaction energy, in eV", "methods_and_checks": ["Plane-wave PAW DFT on slabs in VASP 6.6.1, with no zero-point terms. A learned potential proposed the structures, r²SCAN+rVV10 converged them, and any other method is a single point on those. This sort of step missed our check against measurements. Against 4 measured apparent activation energies, of silanes with silica's OH and of water with Al–CH₃, with zero-point terms added, r²SCAN+rVV10 was off by 0.27 eV on average (31% of their mean size), and too low in 2. On the same structures the error was 0.26 eV (30%) in HSE06-D3(BJ), 0.28 eV (33%) in rev-vdW-DF2, 0.48 eV (56%) in RPBE. Of 5 differences over 0.3 eV between those cases, r²SCAN+rVV10 had the right sign in 3, and was off by 0.45 eV (55%) on average. One reference was measured in supercritical CO₂, and one is our slope through two measured rates. No barrier of a metal precursor, or on a nitride, was checked. As a rough test of energies, one molecule's ligand exchanges in r²SCAN+rVV10 released this share of a whole cycle's measured heat, which includes the film's condensation: 72% for Al₂O₃. These checks, and any counts of repeated searches, are from calculations in our DFT code, another code. On our DFT code's structures for 81 cases, VASP's barriers and energies differed from that code's by a mean 0.016 eV in r²SCAN+rVV10 (1.4% of their mean size), by 0.009 eV or less in HSE06-D3(BJ) and RPBE (under 1%), and by 0.031 eV in rev-vdW-DF2 (3%). In the 38 quickest of 64 cases that were repeated whole, r²SCAN+rVV10's values differed by a median 0.013 eV (1%). But three of those searches ended with another path or site, and had values up to fourfold, or 1.5 eV, apart. RPBE has no dispersion term, so can put a state that dispersion binds, as it does a large adsorbed molecule, far too high. The methods' agreement is therefore also counted without it. A value “on a cluster” is a hybrid's on the slab, corrected to the named method on a cluster that is cut from it, and so isn't independent of that hybrid's."], "members": [{"member": "Cl", "r²SCAN+rVV10": -0.51, "CCSD(T) on a cluster": -0.71, "HSE06-D3(BJ)": -0.65, "rev-vdW-DF2": -0.45, "RPBE": 0.0, "ωB97M-V on a cluster": -0.67}, {"member": "NMe₂", "r²SCAN+rVV10": -0.49, "HSE06-D3(BJ)": -0.58, "rev-vdW-DF2": -0.4, "RPBE": 0.27, "ωB97M-V on a cluster": -0.56}], "agreement": {"margin": 0.03, "all methods but CCSD(T) on a cluster and RPBE and ωB97M-V on a cluster": {"on_each_member's_sign": {"agree": 2, "disagree": 0}, "on_each_pair's_order": {"agree": 0, "disagree": 0, "too_close_to_tell": 1}}, "all methods": {"on_each_member's_sign": {"agree": 0, "disagree": 1, "too_close_to_tell": 1}, "on_each_pair's_order": {"agree": 0, "disagree": 0, "too_close_to_tell": 1}}, "HSE06-D3(BJ) against r²SCAN+rVV10": {"on_each_member's_sign": {"agree": 2, "disagree": 0}, "on_each_pair's_order": {"agree": 0, "disagree": 0, "too_close_to_tell": 1}, "mean_difference": -0.115, "mean_absolute_difference_as_percent_of_the_mean_size": 23.0, "mean_absolute_difference_in_changes_between_members_as_percent_of_their_mean_size": null}, "rev-vdW-DF2 against r²SCAN+rVV10": {"on_each_member's_sign": {"agree": 2, "disagree": 0}, "on_each_pair's_order": {"agree": 0, "disagree": 0, "too_close_to_tell": 1}, "mean_difference": 0.075, "mean_absolute_difference_as_percent_of_the_mean_size": 15.0, "mean_absolute_difference_in_changes_between_members_as_percent_of_their_mean_size": null}, "RPBE against r²SCAN+rVV10": {"on_each_member's_sign": {"agree": 0, "disagree": 1, "too_close_to_tell": 1}, "on_each_pair's_order": {"agree": 0, "disagree": 0, "too_close_to_tell": 1}, "mean_difference": 0.635, "mean_absolute_difference_as_percent_of_the_mean_size": 127.0, "mean_absolute_difference_in_changes_between_members_as_percent_of_their_mean_size": null}, "ωB97M-V on a cluster against r²SCAN+rVV10": {"on_each_member's_sign": {"agree": 2, "disagree": 0}, "on_each_pair's_order": {"agree": 0, "disagree": 0, "too_close_to_tell": 1}, "mean_difference": -0.115, "mean_absolute_difference_as_percent_of_the_mean_size": 23.0, "mean_absolute_difference_in_changes_between_members_as_percent_of_their_mean_size": null}}}]}